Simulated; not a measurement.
{"formula": "Cu3Cr4Te8", "space_group": "Imm2", "property": "relaxed structure and formation energy", "method": {"name": "r²SCAN", "program": "dft", "known_error": "On magnetic metals in our tests, it missed measured formation enthalpies by 0.08 eV per atom and volumes by 2% on average. Its competing phases and elements may have used any of our builds. Put on one zero, their energies agreed within 0.13 meV per atom in nine of ten, but about one magnetic run in fifty ended in another state."}, "notes": ["A learned potential took the relaxation's first steps, and DFT finished it. No distortion of lower symmetry was looked for, except any that an order of spins or orbitals brings, so the crystal may be unstable against one.", "The values with spin–orbit coupling rest on a further run, with no atom moved and the spins started along c. All the others leave it out.", "The hull is built from a list of measured and predicted phases of these elements, in the same method. Most of those were relaxed by a learned potential and then loosely by DFT, which in a few left the potential's cell as it was.", "In our tests the cohesive energies of 22 transition metals missed by 0.4 eV per atom on average, and a compound carries its elements' errors in proportion.", "The states at the Fermi level are averaged over about 0.1 eV.", "A label such as Cu1 counts that element's sites, in the structure's order.", "The formation energy is relative to fcc Cu, antiferromagnetic bcc Cr and trigonal Te.", "Our list of phases has no other structure of this formula, so none was compared.", "The relaxed crystal is itself among the listed phases, one from the Materials Project.", "r²SCAN can give a metal moments that are too large, or that the real one lacks, and can choose the wrong order."], "structure": {"cell": {"a": 8.043, "b": 8.063, "c": 11.248}, "sites": [["Cu", "2a", 0, 0, 0], ["Cu", "2a", 0, 0, 0.2275], ["Cu", "2b", 0, 0.5, 0.2521], ["Cr", "4c", 0.2562, 0, 0.3801], ["Cr", "4d", 0, 0.241, 0.6296], ["Te", "4c", 0.2367, 0, 0.622], ["Te", "4c", 0.277, 0, 0.1232], ["Te", "4d", 0, 0.2392, 0.3833], ["Te", "4d", 0, 0.2646, 0.8714]], "relaxed_in": "r²SCAN", "before_relaxation": {"source": "a calculated one from the Materials Project", "space_group": "Imm2", "cell": {"a": 8.007, "b": 8.028, "c": 11.324}, "sites": [["Cu", "2a", 0, 0, 0], ["Cu", "2a", 0, 0, 0.2356], ["Cu", "2b", 0, 0.5, 0.2492], ["Cr", "4c", 0.2566, 0, 0.3799], ["Cr", "4d", 0, 0.2429, 0.6287], ["Te", "4c", 0.2355, 0, 0.6183], ["Te", "4c", 0.2762, 0, 0.1263], ["Te", "4d", 0, 0.2434, 0.3869], ["Te", "4d", 0, 0.2645, 0.8681]]}}, "values": {"formation_energy_eV_per_atom": -0.36, "energy_above_hull_meV_per_atom": 12, "cohesive_energy_eV_per_atom": 3.28, "band_gap_eV": 0.0, "states_at_fermi_level_per_eV_per_atom": 0.22, "unenhanced_sommerfeld_coefficient_mJ_per_K2_per_mol_of_atoms": 0.52, "density_g_per_cm3": 6.46, "volume_Å3_per_atom": 24.31, "magnetic_order": "ferromagnetic", "kind_of_order_is_decided_in_this_method": true, "net_moment_μB_per_formula_unit": 11.42, "formation_energy_with_spin_orbit_eV_per_atom": -0.355, "band_gap_with_spin_orbit_eV": 0.0, "states_at_fermi_level_with_spin_orbit_per_eV_per_atom": 0.2, "dimensions_of_bonding": 3, "is_polar": true, "nearest_neighbours_Å": {"Cu–Te": 2.52, "Cu–Cu": 2.56, "Cu–Cr": 2.68, "Cr–Te": 2.72}, "neighbours": {"Cu1": "1 Cu at 2.56 Å and 4 Te (2 at 2.58 and 2 at 2.62 Å) [CuTe₄ tetrahedron, angles 107 to 116°]", "Cu2": "4 Te (2 at 2.52 and 2 at 2.61 Å), 1 Cu at 2.56 Å and 2 Cr at 2.68 Å [CuTe₄ tetrahedron, angles 95 to 124°]", "Cu3": "4 Te at 2.57 Å [CuTe₄ tetrahedron]", "Cr1": "1 Cu at 2.68 Å and 6 Te (3 at 2.73, 2 at 2.82 and 1 at 2.89 Å) [CrTe₆ octahedron, angles 86 to 94°]", "Cr2": "6 Te at 2.72 to 2.77 Å [CrTe₆ octahedron, angles 81 to 95°]", "Te1 and Te4": "1 Cu at 2.57 to 2.58 Å and 3 Cr at 2.72 to 2.73 Å", "Te2": "2 Cu at 2.52 and 2.62 Å and 3 Cr (2 at 2.75 and 1 at 2.89 Å)", "Te3": "2 Cu at 2.57 and 2.61 Å and 3 Cr (1 at 2.77 and 2 at 2.82 Å)"}, "shortest_distances_of_other_pairs_Å": {"Cr–Cr": 3.89}, "lowest_mixture_of_other_formulas": [{"formula": "CuCr2Te4", "space_group": "Fd-3m", "share_of_atoms": 0.933, "formation_energy_eV_per_atom": -0.399, "structure_is_from": "the Materials Project"}, {"formula": "Cu", "share_of_atoms": 0.067}], "energy_above_that_mixture_meV_per_atom": 12}, "notes_on_the_results": {"notes": ["Through its 4 Te, Cu1 shares an edge with 1 Cu, and corners with 12 Cr. Through its 4 Te, Cu2 shares faces with 2 Cr, an edge with 1 Cu, and corners with 2 Cu (Cu–Te–Cu 103°) and 6 Cr. Through its 4 Te, Cu3 shares corners with 2 Cu (Cu–Te–Cu 103°) and 12 Cr. Through its 6 Te, Cr1 shares a face with 1 Cu, edges with 6 Cr, and corners with 6 Cu. Through its 6 Te, Cr2 shares edges with 6 Cr, and corners with 9 Cu.", "Its electrons could fill whole bands, but these overlap the next by at least 1.03 eV."]}, "run_times": {"relaxation_and_ground_state": ["r²SCAN single point (15 atoms, 3×3×3 k-mesh, spin-polarised): 27 s on 4 vCPUs (AMD EPYC).", "r²SCAN single point, 14 runs (spin-polarised): from 18 s (15 atoms, 5×5×5 k-mesh, light settings) to 68 s (30 atoms, 64 k-points, light settings) on 16 vCPUs (AMD EPYC), summing to 9.6 min.", "r²SCAN relaxation, 2 runs (spin-polarised): 50 s (15 atoms, 5×5×5 k-mesh, 5 steps) and 91 s (30 atoms, 64 k-points, 4 steps) on 16 vCPUs (AMD EPYC).", "r²SCAN single point with band energies (15 atoms, 6×6×6 k-mesh, bands at 95 k-points, spin-polarised): 75 s on 16 vCPUs (AMD EPYC).", "r²SCAN single point with density of states (15 atoms, 4×4×4 k-mesh, 8×8×8 k-mesh for the density of states, spin-polarised): 34 s on 16 vCPUs (AMD EPYC).", "r²SCAN+SOC single point with density of states (15 atoms, 4×4×4 k-mesh, 8×8×8 k-mesh for the density of states): 2.2 min on 16 vCPUs (AMD EPYC).", "Together these used 4.3 vCPU-hours."]}}